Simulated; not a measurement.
{"formula": "BaCuSi2P3", "space_group": "P2_1/m", "property": "point defect", "of": {"defect": "S on P's site", "site": ["P", "4f", 0.3785, 0.5539, 0.2467]}, "method": {"name": "HSE06 supercell at one k-point, with the atoms held where r²SCAN left them after a search in PBEsol, and corrected for its size", "program": "VASP 6.6.1, with our DFT code for the band gap and the permittivities, and pydefect 0.10.1 for the correction", "known_error": "Twenty donors' levels were 0.13 eV from measured ones on average, but the eight deeper than 0.1 eV were 0.3 off and the worst 1.2."}, "notes": ["Charges from +1 to −1 were calculated, in a supercell of 56 atoms whose images lie 9.5 Å apart. There, at one mean-value k-point, away from Γ, VASP relaxed twelve defect structures with PBEsol, and then, with r²SCAN, the best at each charge that the defect held. A relaxation stops, often at its first step in the second functional, once it is predicted to gain under 4 meV more in the first or 8 meV in the second, and that gain is counted. One that runs out of steps may have up to 50 meV left. The size correction (after Kumagai and Oba) uses a static permittivity of 13.0 to 17.2 by axis. Of two sites it is on the one that is lowest at a charge of +1, by 0.07 eV in PBEsol. Its other charges were started only there, and on another site its levels may differ.", "Only the nearest neighbours are listed, so longer bonds may be left out."], "caution": "Some of these results are doubtful; see the notes after them.", "values": {"host_band_gap_eV": 1.14, "stable_charges": null, "transition_levels": [{"charges": "+1/-1", "above_valence_band_eV": null, "below_conduction_band_eV": null}]}, "structure": {"cell": {"a": 4.56, "b": 10.198, "c": 6.97, "beta": 109.24}, "sites": [["Ba", "2e", 0.2207, 0.25, 0.0088], ["Cu", "2e", 0.4138, 0.25, 0.5973], ["Si", "4f", 0.231, 0.559, 0.5274], ["P", "2e", 0.9147, 0.25, 0.3685], ["P", "4f", 0.3785, 0.5539, 0.2467]], "relaxed_in": "r²SCAN", "starting_structure": "a calculated one from the Open Quantum Materials Database"}, "ground_state": {"method": "r²SCAN", "program": "our DFT code", "energy_above_hull_meV_per_atom": 8, "magnetic_order": "none"}, "notes_on_the_results": {"notes": ["VASP then ran HSE06 on two of the defect's structures and on the perfect cell, with the atoms held. Those are the states that were stable in r²SCAN or might become so, and the hybrid hasn't tested any other charge. The valence-band top is the perfect cell's highest level, moved by r²SCAN's step from its k-point to the true top, and the gap of 1.1 eV is HSE06's by our DFT code.", "As the Fermi level rises through the gap, the defect's charge seems to go from +1 to −1. (+1/−1) isn't settled: at a charge of 0, the search for a trapped electron found only one that has at most a quarter of its orbital on any one atom, and whose depth this method can't give. Whatever that state's energy, the charges +1 and −1 cross 1.03 eV above the valence-band top and 0.10 eV below the conduction-band bottom, so the donor level is at least that deep. The charge of −1 may not be stable at all, since the state at a charge of 0 may lie lower.", "Counting from the valence-band top, the study from r²SCAN's energies, in the same gap, has (+1/−1) unsettled at 0.98 eV.", "At a charge of +1, it has 2 Si at 2.24 to 2.27 Å and 1 Cu at 2.35 Å, where P had 2 Si at 2.27 Å and 1 Cu at 2.32 Å. At a charge of −1, it has 1 Si at 2.15 Å, where P had 2 Si at 2.27 Å and 1 Cu at 2.32 Å (of which 1 Cu is now 2.74 Å away and 1 Si is now 3.14 Å away), and lies 0.9 Å off the site.", "The remaining notes are on the crystal's structure and ground state.", "At its size, the gap in r²SCAN is typically 20 to 40% too narrow, by our tests, and can be under half the real one."]}, "run_times": {"this_property": ["Our DFT code, r²SCAN single point (14 atoms, 40 k-points): 11 s on 4 vCPUs (AMD EPYC).", "Our DFT code, HSE06 single point with band energies (14 atoms, 48 k-points, bands at 2 k-points): 2.7 min on 16 vCPUs (AMD EPYC).", "Our DFT code, r²SCAN single point with band energies (14 atoms, 81 k-points, bands at 4 k-points): 10 s on 4 vCPUs (AMD EPYC).", "Our DFT code, r²SCAN DFPT Γ-point phonons, permittivity and Born charges with their ground state (14 atoms, 90 k-points, further k-points of its own for the field's response): 2.5 min on 16 vCPUs (AMD EPYC).", "pydefect, finite-size charge corrections, 16 runs: 2 to 3 s each on 4 vCPUs (AMD EPYC), summing to 36 s.", "Its runs, timed or not, include those on the perfect crystal, and the semilocal search for the defect's structures."]}}